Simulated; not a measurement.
{"guest": "Ge", "face": "Ru(0001)", "about": "Ge in place of Ru, from the face inwards. That bears on whether it gathers at the face of a growing film of Ru, or is buried in it. The face was cut from the crystal with a = 2.71, c = 4.28 Å.", "method": "Plane-wave PAW DFT in VASP 6.6.1, with its usual datasets at 450 eV. rev-vdW-DF2 made the structures, from the proposals of the learned potential PET-MAD. RPBE, BEEF-vdW and r²SCAN+rVV10 are single points on those, with all lengths scaled to each one's own lattice. The face is an ideal one, in a small cell with no other defect, and energies are electronic unless they say otherwise. The slab is Ru54, 10.6 Å thick with its lowest 18 atoms held, in a cell of 0.57 nm² by 24.2 Å. Its k-mesh is 3×3 for structures and 4×4 shifted for energies, which are extrapolated from a Gaussian smearing of 0.2 eV, and have a dipole correction. The slab's runs have no spin, and each state was tested for a magnet from one start in rev-vdW-DF2. Against rev-vdW-DF2's, lengths are +0.9% in RPBE, +0.8% in BEEF-vdW, -0.3% in r²SCAN+rVV10. The guest is counted from solid Ge, and the atom that it replaces from solid Ru.", "search": "One Ru atom was replaced in each of 3 of its planes. At each site, PET-MAD relaxed 32 starts up to 1.5 Å off the site, and DFT the lowest one or two that stayed within 2.4 Å of it and left the other atoms on theirs. Any structure in which whole planes of the film had slid was set aside, even if lower, since these values are for the unfaulted film. The guest may be lower between the atoms, on top of the face, or where a neighbour has filled the site, none of which is sought here, and nor is any barrier.", "known_errors": ["Our check against measurements, mostly quoted ones, had only lone atoms in pure metals, with no halogen and only two on a lattice site. It added the interstitials' zero-point energies. For the deepest H's energy against the enthalpy of solution in the bulk, in 14 cases (H), rev-vdW-DF2 was off by a mean 0.11 eV (24% of their mean size), and by 21% in the changes between them, which met our mark. The first figure is 42% in RPBE, 52% in BEEF-vdW and 23% in r²SCAN+rVV10. For the face's state against the deepest, beside the enthalpy of segregation, in 15 cases (C, S, Si and H), rev-vdW-DF2 was off by a mean 0.29 eV (23% of their mean size), and by 56% in the changes between them, which missed our mark. The first figure is 25% in RPBE, 25% in BEEF-vdW and 30% in r²SCAN+rVV10. Those on a lattice site were off by 0.70 eV (50%) and 0.75 eV (79%), against measurements that we had marked beforehand as weak.", "In random samples, the differences between a case's states and tops moved by a mean 0.01 eV (1% of their mean size) and at most 0.10 eV, in 174 cases, with two more k-points each way in rev-vdW-DF2. Lone atoms' formation energies then moved by a mean 0.01 eV (1% of their mean size) and at most 0.14 eV, in 171 cases. The Bader charges' grid wasn't tested.", "Our DFT code, a second code with its own datasets, differed on the energies between states and tops by a mean 0.02 eV (1% of their mean size) and at most 0.14 eV, in 122 cases, and in r²SCAN+rVV10 by a mean 0.02 eV (1% of their mean size) and at most 0.15 eV, in 122 cases. It didn't repeat the formation energies.", "On lattice sites, a larger slab moved those differences in rev-vdW-DF2 by a mean 0.11 eV (13% of their mean size) and at most 0.53 eV, in 18 cases, and the formation energies by a mean 0.09 eV (5% of their mean size) and at most 0.59 eV, in 20 cases.", "Between the atoms, a larger slab moved those differences in rev-vdW-DF2 by a mean 0.08 eV (4% of their mean size) and at most 0.37 eV, in 9 cases, and the formation energies by a mean 0.05 eV (4% of their mean size) and at most 0.20 eV, in 9 cases.", "With three times the starts, on the same potential, 1 of 119 states and 1 of 15 tops were new or over 0.05 eV lower."], "sites": [{"site_under_the_outermost_atoms_Å": 0.0, "the_guest_lies": "in the site", "formation_energy_eV": {"rev-vdW-DF2": -1.51, "RPBE": -1.39, "BEEF-vdW": -1.44, "r²SCAN+rVV10": -1.62, "range": "0.23 eV, 15% of their mean size", "signs": "agree"}, "energy_over_that_at_4.2_Å_eV": {"rev-vdW-DF2": -1.82, "RPBE": -1.68, "BEEF-vdW": -1.68, "r²SCAN+rVV10": -1.85, "range": "0.17 eV, 10% of their mean size", "signs": "agree"}, "in_rev-vdW-DF2": {"move_off_the_site_Å": 0.14, "height_over_the_clean_face's_outermost_atoms_Å": 0.14, "nearest_neighbours_Å": {"Ru": [2.72, 2.72, 2.72, 2.77, 2.77, 2.77, 2.77, 2.77, 2.77]}, "bader_charge_e": 0.05, "largest_move_of_a_film_atom_Å": 0.06, "it_and_its_neighbours_Å": "Ge 0.00 0.00 0.14; Ru -1.35 0.78 -2.09; Ru 1.35 0.78 -2.09; Ru 0.00 -1.56 -2.09; Ru 1.38 -2.39 0.01; Ru 2.76 0.00 0.01; Ru 1.38 2.39 0.01; Ru -2.76 0.00 0.01; Ru -1.38 -2.39 0.01; Ru -1.38 2.39 0.01"}}, {"site_under_the_outermost_atoms_Å": 2.1, "the_guest_lies": "in the site", "formation_energy_eV": {"rev-vdW-DF2": 0.19, "RPBE": 0.15, "BEEF-vdW": 0.09, "r²SCAN+rVV10": 0.05, "range": "0.14 eV, 117% of their mean size", "signs": "agree"}, "energy_over_that_at_4.2_Å_eV": {"rev-vdW-DF2": -0.12, "RPBE": -0.13, "BEEF-vdW": -0.15, "r²SCAN+rVV10": -0.18, "range": "0.06 eV, 41% of their mean size", "signs": "agree"}, "in_rev-vdW-DF2": {"move_off_the_site_Å": 0.02, "height_over_the_clean_face's_outermost_atoms_Å": -2.08, "nearest_neighbours_Å": {"Ru": [2.6, 2.6, 2.6, 2.64, 2.64, 2.64, 2.75, 2.75, 2.75, 2.75, 2.75, 2.75]}, "bader_charge_e": 0.33, "largest_move_of_a_film_atom_Å": 0.05, "it_and_its_neighbours_Å": "Ge 0.00 0.00 -2.08; Ru 1.36 -0.79 -0.01; Ru -1.36 -0.79 -0.01; Ru 0.00 1.58 -0.01; Ru 0.00 1.57 -4.20; Ru 1.36 -0.79 -4.20; Ru -1.36 -0.79 -4.20; Ru -2.75 0.01 -2.05; Ru -1.37 -2.39 -2.05; Ru -1.38 2.38 -2.05; Ru 1.37 -2.39 -2.05; Ru 2.75 0.01 -2.05; Ru 1.38 2.38 -2.05"}}, {"site_under_the_outermost_atoms_Å": 4.2, "the_guest_lies": "in the site", "formation_energy_eV": {"rev-vdW-DF2": 0.31, "RPBE": 0.28, "BEEF-vdW": 0.24, "r²SCAN+rVV10": 0.23, "range": "0.08 eV, 30% of their mean size", "signs": "agree"}, "in_rev-vdW-DF2": {"move_off_the_site_Å": 0.02, "height_over_the_clean_face's_outermost_atoms_Å": -4.21, "nearest_neighbours_Å": {"Ru": [2.67, 2.67, 2.67, 2.68, 2.68, 2.68, 2.75, 2.75, 2.75, 2.75, 2.75, 2.75]}, "bader_charge_e": 0.19, "largest_move_of_a_film_atom_Å": 0.04, "it_and_its_neighbours_Å": "Ge 0.00 0.00 -4.21; Ru 1.36 0.78 -6.37; Ru 0.00 -1.57 -6.37; Ru -1.36 0.78 -6.37; Ru -1.34 0.78 -2.03; Ru 0.00 -1.55 -2.03; Ru 1.35 0.78 -2.03; Ru -1.37 2.39 -4.18; Ru 2.75 -0.01 -4.18; Ru 1.37 2.39 -4.18; Ru -1.39 -2.38 -4.18; Ru 1.39 -2.38 -4.18; Ru -2.75 -0.01 -4.18"}}], "run_times": ["rev-vdW-DF2 single points on a crystal at several volumes in VASP, 2 runs (2 atoms): 370 to 756 s each on 16 vCPUs (AMD EPYC).", "RPBE single points on a crystal at several volumes in VASP, 2 runs (2 atoms): 40 to 45 s each on 16 vCPUs (AMD EPYC).", "BEEF-vdW single points on a crystal at several volumes in VASP, 2 runs (2 atoms): 384 to 414 s each on 16 vCPUs (AMD EPYC).", "r²SCAN+rVV10 single points on a crystal at several volumes in VASP, 2 runs (2 atoms): 132 to 207 s each on 16 vCPUs (AMD EPYC).", "a search with the learned potential PET-MAD, 4 runs (54 atoms): 39 to 56 s each on 16 vCPUs (AMD EPYC).", "rev-vdW-DF2 relaxation of a slab in VASP, with the learned potential PET-MAD choosing the steps, 5 runs (54 atoms): 1,030 to 1,107 s each on 16 vCPUs (AMD EPYC).", "rev-vdW-DF2 single point on a slab in VASP, with Bader's charges by critic2, 4 runs (54 atoms): 633 to 1,662 s each on 16 vCPUs (AMD EPYC).", "RPBE, BEEF-vdW and r²SCAN+rVV10 single points on a slab in VASP, 4 runs (54 atoms): 3,623 to 5,964 s each on 16 vCPUs (AMD EPYC, Intel Xeon).", "rev-vdW-DF2 test for spin in VASP, 4 runs (54 atoms): 1,459 to 2,782 s each on 16 vCPUs (AMD EPYC)."]}